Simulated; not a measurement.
{"formula": "GdCrI6", "space_group": "C2", "property": "orbital make-up of the electronic states", "method": {"name": "r²SCAN+U+rVV10 (U = 1 eV on Cr), with Löwdin's projections of the states", "program": "our DFT code", "known_error": "In our tests on eleven compounds of Cr to Ni, VASP's U, which acts on other orbitals than our DFT code's, gave the d states 1 to 9 points more of the valence edge, in one made the lowest empty state another band's, and moved the d states' centre up by up to 0.4 eV and the anion's p down by up to 0.6 in the five where those were compared, while another choice of orbitals often changes a share by 10 to 60% of itself."}, "notes": ["Our DFT code projects the states on free atoms' orbitals, made orthogonal by Löwdin's method, and our own script averages over energy, so counts and shares are approximate.", "A shell's centre is the mean energy of the middle 80% of its filled states, over all its element's atoms, and its marks are the means around their 10% and 90% points. Its count includes its share of the bonds, so a formally empty shell has one too.", "r²SCAN puts Gd's filled 4f states about 3 eV too high, and its empty ones too low.", "The U lowers the filled states of the shell that it acts on and raises the empty ones, so these figures depend on its size.", "The shares of the highest filled and the lowest empty state are means over any states that are degenerate with them. Those within 0.3 eV can differ, since a flatter band nearby can outweigh that state.", "The rest of the states lies in shells that aren't named, such as most elements' outer s, or in no orbital, as between the atoms. Most metals' empty p shells aren't projected on, so their neighbours' counts and shares take in part of that weight.", "The d shell of Gd is wide enough to take in part of the neighbours' states, so its weight in the filled states can be too high.", "These states are calculated without spin–orbit coupling, which would split Gd 4f and I 5p.", "The remaining notes are on the crystal's structure and ground state.", "In our tests on five chlorides and bromides, the gap in r²SCAN with a U was up to 1.5 eV too narrow.", "With spin–orbit coupling a gap in r²SCAN+U+rVV10 is usually too narrow, so it needn't be nearer the real one than the gap without.", "r²SCAN+U+rVV10 can choose the wrong magnetic order, or give one to a crystal that really has none."], "caution": "The crystal's structure or ground state is in some doubt; see the notes after the results.", "structure": {"cell": {"a": 7.275, "b": 12.592, "c": 7.213, "beta": 109.33}, "sites": [["Gd", "2a", 0, 0, 0], ["Cr", "2a", 0, 0.6674, 0], ["I", "4c", 0.2338, 0.8197, 0.2469], ["I", "4c", 0.2287, 0.6695, 0.7613], ["I", "4c", 0.2303, 0.5136, 0.2438]], "relaxed_in": "r²SCAN+U+rVV10 (U = 1 eV on Cr)", "starting_structure": "a calculated one from the Open Quantum Materials Database"}, "values": {"filled_shells": {"Gd 5d": {"electrons_per_atom": 1.8, "centre_eV": null, "lower_mark_eV": null, "upper_mark_eV": -0.8}, "Gd 4f": {"electrons_per_atom": 7.1, "centre_eV": -4.69, "lower_mark_eV": -4.7, "upper_mark_eV": -4.6}, "Cr 3d": {"electrons_per_atom": 4.7, "centre_eV": -2.38, "lower_mark_eV": -3.4, "upper_mark_eV": -1.2}, "I 5p": {"electrons_per_atom": 5.3, "centre_eV": -1.71, "lower_mark_eV": -3.2, "upper_mark_eV": -0.5}}, "shares_within_0.3_eV_of_the_valence_band_top_percent": {"I 5p": 95, "Cr 3d": 2, "Gd 5d": 1, "Gd 4f": 1, "the rest": 1}, "shares_within_0.3_eV_of_the_conduction_band_bottom_percent": {"I 5p": 47, "Cr 3d": 47, "Gd 5d": 2, "the rest": 4}, "shares_of_the_highest_filled_state_percent": {"I 5p": 98, "Cr 3d": 1, "Gd 5d": 1}, "shares_of_the_lowest_empty_state_percent": {"Cr 3d": 52, "I 5p": 43, "Gd 5d": 1, "the rest": 4}, "other_spins_edge_below_the_valence_band_top_eV": 0.11, "other_spins_edge_above_the_conduction_band_bottom_eV": 1.2, "top_and_bottom_have_opposite_spins": false}, "ground_state": {"method": "r²SCAN+U+rVV10", "program": "our DFT code", "energy_above_hull_meV_per_atom": 30, "magnetic_order": "ferromagnetic", "kind_of_order_is_decided_in_this_method": false}, "notes_on_the_results": {"notes": ["Part of Gd 5d lies far down, among the s bands, which pull its lower mark down to −10.9 eV, and can pull its centre too, which comes out at −2.84 eV, so neither is given as a value.", "Energies are from the valence-band top, and states are counted down to −12 eV, or −17 for Gd 5d, Cr 3d and I 5p. A shell may have gaps between its marks, so its centre is a mean and needn't be a level. Weight in a distant band can pull a mark far out, and the centre too.", "The remaining notes are on the crystal's structure and ground state.", "The magnetic order is undecided, since the lowest states are too close to rank with confidence.", "The gap depends on the order: in r²SCAN+U+rVV10 and on the same k-points, another state, with opposed spins and no net moment, has a gap that is 0.22 eV wider."]}, "run_times": {"this_property": ["Our DFT code, r²SCAN+U+rVV10 single point with density of states (8 atoms, 4×4×4 k-mesh, 648-point k-mesh for the density of states, spin-polarised): 3.4 min on 16 vCPUs (Intel Xeon)."]}}